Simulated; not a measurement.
{"formula": "HfMn8Al3", "space_group": "P3m1", "property": "magnetic ground state among collinear orders", "method": {"name": "r²SCAN", "program": "dft", "known_error": "On metals of V to Ni other than oxides and halides in our tests, it told rightly whether a magnet has a net moment or is an antiferromagnet in 82 of 96, made strong magnets' net moments 14% too large on average, and gave moments to 13 of 22 that have no magnetic order. Its competing phases and elements may have used any of our builds. Put on one zero, their energies agreed within 0.13 meV per atom in nine of ten, but about one magnetic run in fifty ended in another state."}, "notes": ["The moments are spins alone, and a site's is that within a sphere whose radius is about 0.4 of its atom's shortest bond.", "A label such as Mn1 counts that element's sites, in the structure's order.", "The values with spin–orbit coupling rest on a further run, with no atom moved and the spins started along c. All the others leave it out.", "Plain r²SCAN's moments in the antiferromagnetic metals that we tested were about right where the measured ones are large, but 1 to 2 μB too high where those are about 2 μB or less. Plain r²SCAN also gives moments, small or large, to many metals that have no magnetic order.", "r²SCAN's large moments on Mn made several metals' volumes over 5% too large in our tests."], "caution": "Some of these results are doubtful; see the notes after them.", "structure": {"cell": {"a": 5.021, "c": 7.89}, "sites": [["Hf", "1a", 0, 0, 0], ["Mn", "1b", "1/3", "2/3", 0.0799], ["Mn", "1b", "1/3", "2/3", 0.5759], ["Mn", "3d", 0.1597, 0.8403, 0.3297], ["Mn", "3d", 0.5059, 0.4941, 0.8204], ["Al", "1a", 0, 0, 0.639], ["Al", "1c", "2/3", "1/3", 0.1423], ["Al", "1c", "2/3", "1/3", 0.5095]], "relaxed_in": "r²SCAN", "starting_structure": "a calculated one from the Alexandria database"}, "values": {"magnetic_order": "antiferromagnetic", "kind_of_order_is_decided_in_this_method": true, "net_moment_μB_per_formula_unit": 0.0, "site_moments_μB": {"Hf": [0.17, -0.17], "Mn1": [3.04, -3.04], "Mn2": [3.09, -3.09], "Mn3": [3.03, -3.03, 2.85, -2.85], "Mn4": [2.83, -2.83, 2.76, -2.76], "Al2": [0.03, -0.03], "Al3": [0.04, -0.04]}, "with_spin_orbit": {"sizes_of_spin_moments_μB": {"Hf": 0.17, "Mn": {"from": 2.76, "to": 3.09}}}, "without_it_on_the_same_k_points": {"sizes_of_spin_moments_μB": {"Hf": 0.17, "Mn": {"from": 2.76, "to": 3.09}}}, "list_of_orders": [{"order": "the ground state's order (spins opposed in 2/3 of the Mn4–Mn4 pairs at 2.41 Å, all of the Mn2–Mn4 pairs at 2.42 Å, all of the Mn1–Mn3 pairs at 2.50 Å and all of the Mn2–Mn3 pairs at 2.51 Å)", "energy_meV_per_magnetic_atom": -357}, {"order": "spins opposed in 2/3 of the Mn4–Mn4 pairs at 2.41 Å, all of the Mn2–Mn4 pairs at 2.42 Å, all of the Mn1–Mn3 pairs at 2.50 Å and none of the Mn2–Mn3 pairs at 2.51 Å", "energy_meV_per_magnetic_atom": -334}, {"order": "spins opposed in 2/3 of the Mn4–Mn4 pairs at 2.41 Å, all of the Mn2–Mn4 pairs at 2.42 Å, 2/3 of the Mn1–Mn3 pairs at 2.50 Å and 1/3 of the Mn2–Mn3 pairs at 2.51 Å", "energy_meV_per_magnetic_atom": -319}, {"order": "parallel spins on Mn1, Mn2, Mn3 and Mn4 with Hf opposed", "energy_meV_per_magnetic_atom": 0}]}, "ground_state": {"method": "r²SCAN", "program": "dft", "energy_above_hull_meV_per_atom": 121}, "notes_on_the_results": {"notes": ["By their coarse meshes of k-points, the list's energies can be several meV off.", "Spins are opposed in 2/3 of the Mn3–Mn3 pairs at 2.41 Å and in 2/3 of the Mn4–Mn4 pairs at 2.42 Å.", "This is the lowest state found from 65 collinear starts. The list's distances and energies, per Mn, are from rougher runs with fewer k-points, on one structure close to the final one. With the two compared states relaxed and with the full k-points, this state lies 186 meV per Mn below the state that parallel spins led to. Some spins of a parallel start turned over by themselves, so there is no relaxed parallel state to compare with. The list leaves out further states, from −245 up.", "By our own fit to the orders' energies, the couplings compete. So a non-collinear order, which this search leaves out, is likely to be lower.", "In its magnetic order, a distortion strains the crystal by up to 1.5% and shifts atoms by up to 0.07 Å, which is averaged out in the structure that is given."]}}